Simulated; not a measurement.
{"formula": "MnRhPdGe", "space_group": "I-4m2", "property": "orbital make-up of the electronic states", "method": {"name": "r²SCAN, with Löwdin's projections of the states", "program": "our DFT code", "known_error": "In our tests on 61 crystals, our DFT code and VASP agreed within 0.05 eV on a centre and 1 point on a share nine times in ten, but another choice of orbitals often changes a share by 10 to 60% of itself, and typically moves a centre by 0.1 eV, or by 0.3 for an early metal's d and 0.7 for a metal's p."}, "notes": ["Our DFT code projects the states on free atoms' orbitals, made orthogonal by Löwdin's method, and our own script averages over energy, so counts and shares are approximate.", "A shell's centre is the mean energy of the middle 80% of its filled states, over all its element's atoms, and its marks are the means around their 10% and 90% points. Its count includes its share of the bonds, so a formally empty shell has one too.", "Energies are from the Fermi level, and states are counted down to −12 eV, or −17 for Ge 4s and Ge 4p. A shell may have gaps between its marks, so its centre is a mean and needn't be a level. Weight in a distant band can pull a mark far out, and the centre too.", "Densities of states are of both spins, and are converged to about 5%, except beside narrow peaks and in dips. Those at the Fermi level are averaged over about 0.1 eV, so beside a steep edge they take in its tail.", "The rest of the states lies in shells that aren't named, such as most elements' outer s, or in no orbital, as between the atoms. Most metals' empty p shells aren't projected on, so their neighbours' counts and shares take in part of that weight.", "The remaining notes are on the crystal's structure and ground state.", "r²SCAN can give a metal moments that are too large, or that the real one lacks, and can choose the wrong order."], "caution": "The crystal's structure or ground state is in some doubt; see the notes after the results.", "values": {"filled_shells": {"Mn 3d": {"electrons_per_atom": 5.5, "centre_eV": -3.39, "lower_mark_eV": -5.3, "upper_mark_eV": -1.5}, "Rh 4d": {"electrons_per_atom": 8.5, "centre_eV": -2.9, "lower_mark_eV": -5.3, "upper_mark_eV": -1.1}, "Pd 4d": {"electrons_per_atom": 9.3, "centre_eV": -3.99, "lower_mark_eV": -5.8, "upper_mark_eV": -1.9}, "Ge 4s": {"electrons_per_atom": 1.4, "centre_eV": -9.89, "lower_mark_eV": -11.0, "upper_mark_eV": -3.8}, "Ge 4p": {"electrons_per_atom": 3.0, "centre_eV": -4.58, "lower_mark_eV": -6.7, "upper_mark_eV": -1.1}}, "states_at_the_fermi_level_per_eV_per_atom": 0.37, "mean_states_per_eV_per_atom_in_ranges_from_the_fermi_level": {"−1.5 to 0 eV": 0.57, "−0.3 to 0 eV": 0.37, "0 to 0.3 eV": 0.38, "0 to 1.5 eV": 0.53}, "shares_at_the_fermi_level_percent": {"Rh 4d": 35, "Ge 4p": 23, "Mn 3d": 14, "Pd 4d": 13, "Ge 4s": 3, "the rest": 12}, "states_at_the_fermi_level_per_eV_per_atom_of_its_element": {"Mn 3d": 0.2, "Rh 4d": 0.52, "Pd 4d": 0.2, "Ge 4s": 0.047, "Ge 4p": 0.34}}, "structure": {"cell": {"a": 4.46, "c": 5.732}, "sites": [["Mn", "2a", 0, 0, 0], ["Rh", "2c", 0, 0.5, 0.25], ["Pd", "2d", 0, 0.5, 0.75], ["Ge", "2b", 0, 0, 0.5]], "relaxed_in": "r²SCAN", "starting_structure": "a calculated one from the Alexandria database"}, "ground_state": {"method": "r²SCAN", "program": "our DFT code", "energy_above_hull_meV_per_atom": 95, "magnetic_order": "antiferromagnetic"}, "notes_on_the_results": {"notes": ["Within 1.5 eV of the Fermi level the density of states, per eV and atom and averaged over about 0.1 eV, is highest (1.23) at −1.45 eV. It stays above half of that from −1.63 to −1.18 eV, which reaches beyond those 1.5 eV. Within 1.5 eV of the Fermi level it is lowest (0.35) at the upper end of that range.", "The remaining notes are on the crystal's structure and ground state.", "The crystal's relaxation began in space group F-43m with 4 atoms in the primitive cell, and didn't keep that symmetry.", "Against the structure on which the magnetic orders were first compared, the lowest one's relaxation strains the crystal by up to 6.4%."]}, "run_times": {"this_property": ["Our DFT code, r²SCAN single point with density of states (16 atoms, 7×7×7 k-mesh, 12×12×12 k-mesh for the density of states, spin-polarised): 1.7 min on 16 vCPUs (AMD EPYC)."]}}